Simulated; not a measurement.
{"formula": "Zr3WN6", "space_group": "Cmc2_1", "property": "large polarons", "method": {"name": "r²SCAN, by Fröhlich's model and Feynman's solution of it, from the band masses, the Born charges and the vibrations at Γ", "program": "dft", "known_error": "In our tests on six simple semiconductors and halides, the electrons' coupling lay within 20% of the value that follows from measurements in five (listed by Devreese, arXiv:cond-mat/0004497) and was half of it in CuCl (whose measured phonon we took from memory), and holes, edges of d or f bands and compounds of Pb, Bi or Po weren't tested."}, "notes": ["Spin–orbit coupling is left out. Where an edge is made of the levels of W, other than s levels, it can change that carrier's mass severalfold, and the other values change with the mass.", "Masses are in electron masses, at the polar phonons' energy from each band edge, and α is the Fröhlich coupling. The model leaves out short-range forces, which can trap a carrier whatever its α.", "Here k is in the reciprocal vectors of the cell that is given.", "The remaining notes are on the crystal's structure and ground state.", "The gap in r²SCAN is typically 20 to 30% too narrow, by our tests."], "structure": {"cell": {"a": 8.592, "b": 10.934, "c": 5.321}, "sites": [["Zr", "4a", 0, 0.0951, 0], ["Zr", "8b", 0.1953, 0.4041, 0.0538], ["W", "4a", 0, 0.299, 0.5816], ["N", "4a", 0, 0.2875, 0.2274], ["N", "4a", 0, 0.4568, 0.7186], ["N", "8b", 0.1616, 0.019, 0.2777], ["N", "8b", 0.1631, 0.2299, 0.7531]], "relaxed_in": "r²SCAN", "starting_structure": "a calculated one from the Alexandria database"}, "values": {"electron_frohlich_coupling": 1.09, "electron_polaron_binding_meV": 80, "electron_polaron_mass_m_e": 1.3, "hole_frohlich_coupling": 1.89, "hole_polaron_binding_meV": 137, "hole_polaron_mass_m_e": 3.7, "mean_longitudinal_polar_phonon_meV": 72}, "ground_state": {"method": "r²SCAN", "program": "dft", "energy_above_hull_meV_per_atom": 0, "magnetic_order": "none"}, "notes_on_the_results": {"notes": ["ε∞ is 8.71 and ε₀ is 25.4, and 1/ε∞ − 1/ε₀, as a mean over directions, is 0.0752. The longitudinal polar modes that screen most lie between 47 and 106 meV.", "Electrons, at a point near k = (0, 0, 0.31): the conductivity mass is 1.1, and α uses ⟨√m⟩² = 1.1. Summed over the polar modes, α is 1.09, and with a mean phonon of 72 meV the length √(ħ/2mω) is 7.1 Å. The polaron is bound by 79.6 meV, and its mass is 1.3.", "Holes, at a point near k = (0.13, 0.93, 0): the conductivity mass is 2.1, and α uses ⟨√m⟩² = 3.1. Summed over the polar modes, α is 1.89, and with a mean phonon of 71 meV the length √(ħ/2mω) is 4.2 Å. The polaron is bound by 137 meV, and its mass is 3.7. With the band's anisotropy, the coupling adds to the polaron's mass, to first order, as α = 2.86 would in a round band. By direction and band, the masses run from about 0.81 to 15 or more, so one mass stands for them only roughly. So heavy a carrier, with so short a length, may really be a small polaron, which this model doesn't describe.", "Each band within 0.12 eV of an edge is calculated out to 0.4 Å⁻¹ from it, and interpolated smoothly between the calculated directions. The conductivity mass is from the carriers' mean squared speed in those bands, by Boltzmann's weights. Their kT is set to two fifths of the phonons' energy, so that a parabolic band's current would be carried at that energy.", "For the coupling and the range of masses, a band is taken as a parabola in each direction, which understates α and the polaron's mass where it flattens further out. Where it doesn't reach the phonons' energy, the parabola is fitted where it comes nearest to that, and is rough. In the coupling, a split-off band counts by its Boltzmann factor at 300 K, or is left out if it's over 0.04 eV away and flat in some direction. A polaron's mass is the conductivity mass times the factor that Feynman's whole solution gives for the ellipsoid that best fits its band."]}, "run_times": {"this_property": ["r²SCAN DFPT Γ-point phonons, permittivity and Born charges with their ground state (20 atoms, 75 k-points, further k-points of its own for the field's response): 78 s on 16 vCPUs (AMD EPYC).", "r²SCAN single point with band energies, 2 runs (20 atoms, 48 k-points): 23 s (bands at 105 k-points) and 31 s (bands at 197 k-points) on 16 vCPUs (AMD EPYC).", "r²SCAN single point with band energies (20 atoms, 48 k-points, bands at 1 k-point): 11 s on 4 vCPUs (AMD EPYC).", "r²SCAN single point with band energies (20 atoms, 48 k-points, bands at 197 k-points): 76 s on 4 vCPUs (Intel Xeon).", "Together these used 41 vCPU-minutes."]}}